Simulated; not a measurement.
{"formula": "Mg2CuGa", "space_group": "Cmcm", "property": "plasma frequency and Fermi velocity", "method": {"name": "r²SCAN", "program": "The DFT code and BoltzTraP2 26.3.1", "known_error": "In our tests on 28 metals, its plasma frequencies missed the measured ones by 13% in the median and were mostly too high, most of all in the magnets Fe and FeSn, at 1.7 and 2.6 times the measured."}, "notes": ["BoltzTraP2 interpolated the bands from 1694 irreducible k-points. The sums over the Fermi surface are at 300 K, without spin–orbit coupling. The plasma frequency is Drude's, unscreened. All electrons are taken to have one mean free path λ, which isn't calculated. Correlations that make electrons heavier are left out."], "structure": {"cell": {"a": 8.006, "b": 6.662, "c": 5.163}, "sites": [["Mg", "8g", 0.1844, 0.3412, 0.25], ["Cu", "4a", 0, 0, 0], ["Ga", "4c", 0, 0.6889, 0.25]], "relaxed_in": "r²SCAN", "starting_structure": "a calculated one from the Alexandria database"}, "values": {"plasma_frequency_eV": 5.8, "rms_fermi_velocity_1e5_m_per_s": 8.56, "resistivity_times_mean_free_path_1e-16_ohm_m2": 13.5, "lowest_plasma_frequency_eV": 3.43, "highest_plasma_frequency_eV": 7.04, "resistivity_times_mean_free_path_along_best_axis_1e-16_ohm_m2": 9.2, "resistivity_times_mean_free_path_along_worst_axis_1e-16_ohm_m2": 34.1}, "ground_state": {"method": "r²SCAN", "program": "dft", "energy_above_hull_meV_per_atom": 54, "magnetic_order": "none"}, "notes_on_the_results": {"notes": ["The plasma frequency is 7.04 eV along c, 6.30 along b and 3.43 along a, with a root mean square of 5.80. On their own k-mesh, these sums have 0.30 states per eV and atom at the Fermi level.", "The resistivity times λ is 9.20 × 10⁻¹⁶ Ω m² along c, 11.8 along b and 34.1 along a, with a harmonic mean of 13.5."]}, "run_times": {"this_property": ["r²SCAN single point with band energies (8 atoms, 360 k-points, bands at 106 k-points): 20 s on 4 vCPUs (Intel Xeon).", "r²SCAN single point with band energies, 6 runs (8 atoms, 360 k-points): from 7 s (bands at 320 k-points) to 29 s (bands at 1,694 k-points) on 16 vCPUs, summing to 79 s.", "BoltzTraP2, band interpolation and Boltzmann transport, 4 runs (8 atoms, 4 bands): from 12 s (640 irreducible k-points) to 22 s (1,694 irreducible k-points) on 4 vCPUs (AMD EPYC), summing to 60 s.", "Together these used 26 vCPU-minutes."]}}